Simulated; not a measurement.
{"formula": "CsDyCdSe3", "space_group": "Cmcm", "property": "orbital make-up of the electronic states", "method": {"name": "r²SCAN+rVV10, with Löwdin's projections of the states", "program": "our DFT code", "known_error": "In our tests on 61 crystals, our DFT code and VASP agreed within 0.05 eV on a centre and 1 point on a share nine times in ten, but another choice of orbitals often changes a share by 10 to 60% of itself, and typically moves a centre by 0.1 eV, or by 0.3 for an early metal's d and 0.7 for a metal's p."}, "notes": ["Our DFT code projects the states on free atoms' orbitals, made orthogonal by Löwdin's method, and our own script averages over energy, so counts and shares are approximate.", "A shell's centre is the mean energy of the middle 80% of its filled states, over all its element's atoms, and its marks are the means around their 10% and 90% points. Its count includes its share of the bonds, so a formally empty shell has one too.", "In our tests against measurement (in arXiv:1505.05245 and arXiv:2007.11150), r²SCAN put the d states of Zn and Cd 1.6 to 3.2 eV too high.", "Energies are from the valence-band top, and states are counted down to −17 eV. A shell may have gaps between its marks, so its centre is a mean and needn't be a level. Weight in a distant band can pull a mark far out, and the centre too.", "The shares of the highest filled and the lowest empty state are means over any states that are degenerate with them. Those within 0.3 eV can differ, since a flatter band nearby can outweigh that state.", "The rest of the states lies in shells that aren't named, such as most elements' outer s, or in no orbital, as between the atoms. Most metals' empty p shells aren't projected on, so their neighbours' counts and shares take in part of that weight.", "The empty d shell of Cs isn't projected on, so the other atoms' shares take in part of that weight.", "The d shell of Dy is wide enough to take in part of the neighbours' states, so its weight in the filled states can be too high.", "These states are calculated without spin–orbit coupling, which would split Cs 5p and Se 4p.", "The remaining notes are on the crystal's structure and ground state.", "Dy is calculated as trivalent, with its 4f electrons held in the core, so their moment and levels are left out. Its PAW file is pslibrary's, regenerated with an added f projector that was set by agreement with VASP.", "The gap in r²SCAN+rVV10 is usually too narrow, but the 4f levels that are left out, above all Pr's and Tb's, can really lie inside a wide gap, and make the real one narrower still."], "values": {"filled_shells": {"Cs 5p": {"electrons_per_atom": 6.0, "centre_eV": -7.93, "lower_mark_eV": -8.3, "upper_mark_eV": -7.7}, "Dy 5d": {"electrons_per_atom": 1.9, "centre_eV": null, "lower_mark_eV": null, "upper_mark_eV": -1.1}, "Cd 4d": {"electrons_per_atom": 10.0, "centre_eV": -8.07, "lower_mark_eV": -8.3, "upper_mark_eV": -7.8}, "Se 4p": {"electrons_per_atom": 4.9, "centre_eV": -1.66, "lower_mark_eV": -3.5, "upper_mark_eV": -0.5}}, "shares_within_0.3_eV_of_the_valence_band_top_percent": {"Se 4p": 95, "Cd 4d": 1, "Dy 5d": 1, "the rest": 2}, "shares_within_0.3_eV_of_the_conduction_band_bottom_percent": {"Dy 5d": 65, "Se 4p": 8, "the rest": 26}, "shares_of_the_highest_filled_state_percent": {"Se 4p": 97, "Cd 4d": 2, "the rest": 1}, "shares_of_the_lowest_empty_state_percent": {"Dy 5d": 67, "Se 4p": 5, "the rest": 27}}, "structure": {"cell": {"a": 4.239, "b": 15.825, "c": 11.058}, "sites": [["Cs", "4c", 0, 0.257, 0.25], ["Dy", "4a", 0, 0, 0], ["Cd", "4c", 0, 0.543, 0.25], ["Se", "4c", 0, 0.9407, 0.25], ["Se", "8f", 0, 0.3792, 0.5439]], "relaxed_in": "r²SCAN+rVV10", "starting_structure": "a measured one from the Crystallography Open Database"}, "ground_state": {"method": "r²SCAN+rVV10", "program": "our DFT code", "energy_above_hull_meV_per_atom": 0, "magnetic_order_without_4f_moments": "none"}, "notes_on_the_results": {"notes": ["Part of Dy 5d lies far down, among the s bands, which pull its lower mark down to −11.1 eV, and can pull its centre too, which comes out at −2.92 eV, so neither is given as a value.", "The highest energy at which Cs 5p holds most of the states is −7.66 eV, and the next band begins 2.95 eV above that."]}, "run_times": {"this_property": ["Our DFT code, r²SCAN+rVV10 single point with density of states (12 atoms, 108 k-points, 980-point k-mesh for the density of states): 42 s on 16 vCPUs (AMD EPYC)."]}}